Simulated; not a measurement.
{"formula": "Gd3Bi2O8", "space_group": "Cm", "property": "dielectric response", "method": {"name": "PBEsol perturbation theory, at 0 K", "program": "dft", "known_error": "In our tests of PBEsol on magnetic insulators, nearly all with a U, the electronic permittivity was typically 17% above the measured one (17 crystals, whose mean errors ran from 5 to 40%), and the static one typically 15% off, mostly too high, and at worst by about 43% (19, many measured at room temperature)."}, "notes": ["The values leave out spin–orbit coupling.", "The remaining notes are on the crystal's structure and ground state.", "r²SCAN can choose the wrong magnetic order, or give one to a crystal that really has none."], "caution": "The crystal's structure or ground state is in some doubt; see the notes after the results.", "values": {"static_permittivity": null, "electronic_permittivity": null, "ionic_permittivity": null, "refractive_index": null, "principal_refractive_indices": null, "birefringence": null, "reflectance_below_the_gap": null, "electronic_polarisability_Å3_per_formula_unit": null, "static_permittivity_tensor": null, "electronic_permittivity_tensor": null, "born_charges_e": null, "infrared_active_frequencies_cm-1": null, "permittivity_that_each_adds": null, "other_optical_frequencies_cm-1": null, "highest_polar_longitudinal_frequency_cm-1": null}, "structure": {"cell": {"a": 13.106, "b": 3.735, "c": 9.614, "beta": 120.55}, "sites": [["Gd", "2a", 0, 0, 0], ["Gd", "2a", 0.1675, 0, 0.7516], ["Gd", "2a", 0.5544, 0, 0.374], ["Bi", "2a", 0.3813, 0, 0.6203], ["Bi", "2a", 0.7773, 0, 0.1812], ["O", "2a", 0.1714, 0, 0.5049], ["O", "2a", 0.1973, 0, 0.0166], ["O", "2a", 0.3558, 0, 0.3378], ["O", "2a", 0.3719, 0, 0.8584], ["O", "2a", 0.5814, 0, 0.6367], ["O", "2a", 0.6045, 0, 0.1678], ["O", "2a", 0.9485, 0, 0.1954], ["O", "2a", 0.9749, 0, 0.7411]], "relaxed_in": "r²SCAN", "starting_structure": "a calculated one from the Materials Project"}, "ground_state": {"method": "r²SCAN", "program": "dft", "energy_above_hull_meV_per_atom": 98, "magnetic_order": "antiferromagnetic"}, "notes_on_the_results": {"notes": ["No permittivity is given. In r²SCAN the gap is under 0.3 eV, so the crystal was relaxed again in PBEsol. These results are for that crystal, and the structure that is given is the one from which it began. The new cell is 1.7% smaller. In PBEsol the crystal has no gap, so it screens a steady field completely.", "The remaining notes are on the crystal's structure and ground state.", "The ground state's band edges weren't searched for again with spin–orbit coupling, so its gap with that may be too wide.", "In r²SCAN, a gap as narrow as this crystal's is often half the real one, or less."]}, "run_times": {"this_property": ["PBEsol single point, 2 runs (26 atoms, spin-polarised): 17 s (36 k-points) and 93 s (240 k-points) on 16 vCPUs (AMD EPYC).", "PBEsol relaxation, 2 runs (26 atoms, spin-polarised): 51 s (48 k-points, 7 steps) and 91 s (100 k-points, 4 steps) on 16 vCPUs (AMD EPYC).", "PBEsol single point with band energies, 3 runs (26 atoms, 240 k-points, spin-polarised): from 1.7 min (bands at 15 k-points) to 4.7 min (bands at 314 k-points) on 16 vCPUs (AMD EPYC), summing to 9.8 min.", "Together these used 3.7 vCPU-hours."]}}